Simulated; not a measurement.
{"formula": "Ti2VIr2CuAl2", "space_group": "P-4m2", "property": "magnetocrystalline anisotropy and orbital moments", "method": {"name": "r²SCAN with spin–orbit coupling, in the projected form, by second variation, summed by tetrahedra", "program": "dft", "known_error": "On 20 ferromagnetic metals in our tests, given their measured structures and orders, it had the measured easy direction for 16 and the anisotropy constant within a factor of two for 10, but another order can reverse its sign. r²SCAN has no unique form for spins that can tilt. On 60 random magnets with small cells, in the DFT code but with smearing, older PAW data and coarser k-meshes, the spin–orbit part in its multicollinear form, which we trust less, differed from the projected form's by a median of 21%, and had the other sign for 6. In the projected form, second variation came within 10% of self-consistent runs for 56 of the 58 of those that had both."}, "notes": ["The anisotropy field is 2K/M, the magnetic hardness is √(K/μ₀M²), and the bound on the energy product is for a coercivity as large as that field.", "With so heavy an element, second variation can be a third off a self-consistent result.", "The anisotropy is for 0 K, and includes the dipolar energy. We haven't tested the orbital moments against measurements.", "An element's sites are numbered as they come in the structure.", "The remaining notes are on the crystal's structure and ground state.", "r²SCAN can give a metal moments that are too large, or that the real one lacks, and can choose the wrong order."], "values": {"anisotropy_constant_MJ_per_m3": 0.24, "anisotropy_energy_meV_per_magnetic_atom": 0.17, "easy_axis": "c", "direction_is_clear_of_the_k_point_error": true, "anisotropy_field_T": 2.8, "magnetic_hardness_parameter": 2.52, "bound_on_the_energy_product_kJ_per_m3": 9, "spin_magnetisation_T": 0.22, "orbital_moments_μB": {"spins along c": {"Ti": -0.019, "V": 0.022, "Ir2": 0.009, "Cu": 0.005}, "spins along a": {"Ti": -0.025, "V": 0.018, "Ir2": 0.004, "Cu": 0.006}}}, "structure": {"cell": {"a": 4.3, "c": 6.125}, "sites": [["Ti", "2g", 0, 0.5, 0.2494], ["V", "1a", 0, 0, 0], ["Ir", "1b", 0.5, 0.5, 0], ["Ir", "1d", 0, 0, 0.5], ["Cu", "1c", 0.5, 0.5, 0.5], ["Al", "2g", 0, 0.5, 0.7421]], "relaxed_in": "r²SCAN", "starting_structure": "a calculated one from the Open Quantum Materials Database"}, "ground_state": {"method": "r²SCAN", "program": "dft", "energy_above_hull_meV_per_atom": 0, "magnetic_order": "ferromagnetic"}, "notes_on_the_results": {"notes": ["Spin–orbit coupling is added to the collinear state by second variation. In r²SCAN the spin moments within atomic spheres are Ti −0.05, V 2.00, Ir2 0.05, Cu −0.07 μB.", "The easy axis is c. Spins at right angles to it, along a, cost 0.168 meV per magnetic atom more, so K = 0.237 MJ/m³, to within about 0.048 from the k-points and how they are summed.", "In meV per magnetic atom, the energy along a less that along c is made of +0.206 from spin–orbit coupling in second variation with smearing, −0.029 from removing the smearing and −0.009 from the dipolar fields between the atoms (without a sample's shape). Half the change in each element's spin–orbit energy is Ti −0.002, V +0.001, Ir +0.226, Cu +0.014, Al −0.008. That splits what two elements cause together equally between them, and would add up to the first part if second order were exact.", "Orbital moments are means over a site's atoms, projected on orthogonalised (Löwdin) atomic orbitals, in second variation, and positive where parallel to the atom's spin.", "The dipolar part is summed over the spin density of the run without spin–orbit coupling. It leaves out each atom's field on itself, taking an atom to be all the points that lie nearest to it.", "In its projected form, r²SCAN sees the spin density only along the direction that is being tested, so a tilt of the spins away from that direction has no exchange field.", "The finest k-mesh has 11,664 points. The directions' energies are summed on it by tetrahedra, which have no smearing but converge more slowly with the k-mesh. The density, the spin and orbital moments and the elements' shares have a Gaussian smearing of 0.1 eV. The PAW data and the cutoff, of 627 eV, are the defaults of the DFT code."]}, "run_times": {"this_property": ["r²SCAN single point (8 atoms, 432 k-points, spin-polarised): 70 s on 4 vCPUs (Intel Xeon).", "NumPy and SciPy, dipolar sum over the spin density: 6 s on 4 vCPUs (Intel Xeon).", "r²SCAN single point with force-theorem magnetic anisotropy, continued from the converged state, 2 runs (8 atoms, 432 k-points, spin-polarised): 9.7 min (3,456-point k-mesh for the non-self-consistent bands) and 23 min (11,664-point k-mesh for the non-self-consistent bands) on 4 vCPUs (Intel Xeon).", "Together these used 2.2 vCPU-hours."]}}